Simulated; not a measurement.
{"formula": "Co2(TeO3)Cl2", "space_group": "P2_1/m", "property": "electric field gradients and quadrupole couplings", "method": {"name": "r²SCAN+U+rVV10 (U = 2.3 eV on Co)", "program": "dft", "known_error": "In our tests on 74 crystals, none a known magnet or with a U, 83 quadrupole couplings lay typically 10% from the measured ones, but small ones can be far off, and in four salts with nearly degenerate d orbitals Fe's Mössbauer splittings were mostly 1.6 to 3 times too large."}, "notes": ["The gradients are for atoms at rest. Vzz is the tensor's principal value of largest size. A coupling is the size of eQVzz/h, for the isotope's tabulated quadrupole moment Q (Stone, IAEA, INDC(NDS)-0833, 2021). A site's number counts its element's sites in the structure's order.", "Spin–orbit coupling is left out, which can move the gradients at and beside Te. In our tests it moved some heavy elements' by next to nothing, and Bi's in Bi₂Se₃ by over half.", "The gradients are those of the magnetic state, whose order, uneven filling of the orbitals or slight distortion can give a site a gradient or an asymmetry that the structure's symmetry forbids. Where it makes a site's atoms differ, the largest is given. An NQR line leaves out the hyperfine field of that order, which would split it.", "The remaining notes are on the crystal's structure and ground state.", "In our tests on oxides, the gap in r²SCAN with a U missed measured ones by 0.5 eV on average, and was about as often too wide as too narrow.", "r²SCAN+U+rVV10 can choose the wrong magnetic order, or give one to a crystal that really has none."], "caution": "Some of these results are doubtful; see the notes after them.", "structure": {"cell": {"a": 5.077, "b": 6.697, "c": 8.075, "beta": 106.44}, "sites": [["Co", "2a", 0, 0, 0], ["Co", "2e", 0.2557, 0.25, 0.7932], ["Te", "2e", 0.6023, 0.25, 0.2555], ["Cl", "2e", 0.1594, 0.25, 0.4924], ["Cl", "2e", 0.7441, 0.25, 0.7868], ["O", "2e", 0.2575, 0.25, 0.0705], ["O", "4f", 0.2442, 0.5408, 0.8409]], "relaxed_in": "r²SCAN+U+rVV10 (U = 2.3 eV on Co)", "starting_structure": "a calculated one from the Materials Project"}, "values": {"sites": {"Co1": {"Vzz_1e21_V_per_m2": -9.78, "asymmetry": 0.28, "isotope": "59Co", "quadrupole_coupling_size_MHz": 99.3, "highest_NQR_line_MHz": 21.1}, "Co2": {"Vzz_1e21_V_per_m2": -8.41, "asymmetry": 0.76, "isotope": "59Co", "quadrupole_coupling_size_MHz": 85.4, "highest_NQR_line_MHz": 17.2}, "Te": {"Vzz_1e21_V_per_m2": -45.5, "asymmetry": 0.11}, "Cl1": {"Vzz_1e21_V_per_m2": 7.87, "asymmetry": 0.45, "Vzz_axis": "at 13° to its shortest bond (to Co)", "isotope": "35Cl", "quadrupole_coupling_size_MHz": 15.5, "highest_NQR_line_MHz": 8.03}, "Cl2": {"Vzz_1e21_V_per_m2": 5.65, "asymmetry": 0.84, "Vzz_axis": "at 61° to its shortest bond (to Co)", "isotope": "35Cl", "quadrupole_coupling_size_MHz": 11.2, "highest_NQR_line_MHz": 6.2}, "O1": {"Vzz_1e21_V_per_m2": 8.81, "asymmetry": 0.37, "isotope": "17O", "quadrupole_coupling_size_MHz": 5.46, "highest_NQR_line_MHz": 1.6}, "O2": {"Vzz_1e21_V_per_m2": 11.4, "asymmetry": 0.58, "isotope": "17O", "quadrupole_coupling_size_MHz": 7.08, "highest_NQR_line_MHz": 2.01}}}, "ground_state": {"method": "r²SCAN+U+rVV10", "program": "dft", "energy_above_hull_meV_per_atom": 0, "magnetic_order": "antiferromagnetic"}, "notes_on_the_results": {"notes": ["By Löwdin's projections, Cl1's p orbital along the axis of Vzz holds 1.79 electrons, and the two across it 1.92 each on average; Cl2's p orbital along the axis of Vzz holds 1.82 electrons, and the two across it 1.90 each on average. These counts move charge from anions to cations, so they compare only between sites with like neighbours, and to about 0.03 electron. In our tests an imbalance of under 0.2 electron followed the gradient poorly.", "Where the asymmetry is near 1, Vzz's sign and axis say little.", "The remaining notes are on the crystal's structure and ground state.", "The electrons with a U may settle in several states, and this is the lowest that a search found in this cell."]}, "run_times": {"this_property": ["r²SCAN+U+rVV10 single point with electric field gradients (32 atoms, 72 k-points, spin-polarised): 1.9 min on 16 vCPUs (AMD EPYC).", "r²SCAN+U+rVV10 single point (32 atoms, 72 k-points, spin-polarised): 3.2 min on 16 vCPUs (AMD EPYC).", "Together these used 82 vCPU-minutes."]}}